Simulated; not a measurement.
{"formula": "SrRu2Sb2", "space_group": "I4/mmm", "property": "Mössbauer parameters", "of": {"nucleus": "99Ru"}, "method": {"name": "r²SCAN", "program": "dft", "known_error": "In our tests its isomer shifts missed 11 measured ones by 0.06 mm/s on average, of a range of 1.9."}, "notes": ["The parameters are for atoms at rest. Velocities are for the γ ray of 89.4 keV. The coupling is eQVzz, for the excited level's tabulated quadrupole moment Q of +231 mb (Stone, IAEA, INDC(NDS)-0833, 2021).", "The isomer shift is against Ru metal, from the density at the nucleus by a straight line that is fitted to the measured shifts of 11 sites. Four of those are complex ions, which we calculated in salts of our own choice. We haven't compared this nucleus's calculated couplings with measured ones.", "Spin–orbit coupling is left out, which can move the gradients at and beside Sb. In our tests it moved some heavy elements' by next to nothing, and Bi's in Bi₂Se₃ by over half."], "values": {"sites": {"Ru": {"isomer_shift_mm_per_s": -0.69, "quadrupole_coupling_mm_per_s": -0.02, "Vzz_1e21_V_per_m2": -0.23, "asymmetry": 0, "Vzz_axis": "along c"}}}, "structure": {"cell": {"a": 4.463, "c": 11.39}, "sites": [["Sr", "2a", 0, 0, 0], ["Ru", "4d", 0, 0.5, 0.25], ["Sb", "4e", 0, 0, 0.3631]], "relaxed_in": "r²SCAN", "starting_structure": "a calculated one from the Materials Project"}, "ground_state": {"method": "r²SCAN", "program": "dft", "energy_above_hull_meV_per_atom": 48, "magnetic_order": "none"}, "notes_on_the_results": {"notes": ["By Löwdin's projections, Ru's d orbitals hold 7.65 electrons, and dxy + dx²−y² − (dxz + dyz)/2 − dz² is −0.21, with z along the axis of Vzz. These counts move charge from anions to cations, so they compare only between sites with like neighbours, and to about 0.03 electron. A positive imbalance makes Vzz more positive, but uneven p orbitals, which aren't counted, often outweigh it."]}, "run_times": {"this_property": ["r²SCAN single point with electric field gradients (5 atoms, 3,888 k-points): 13 s on 16 vCPUs (Intel Xeon).", "r²SCAN single point with electric field gradients (5 atoms, 1,600 k-points): 17 s on 4 vCPUs (AMD EPYC).", "r²SCAN single point (5 atoms, 864 k-points): 16 s on 4 vCPUs (AMD EPYC).", "Together these used 5.7 vCPU-minutes."]}}